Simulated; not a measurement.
{"defect": "Sb in place of Si", "place": "2.7 Å into the amorphous SiO₂ from interface 2, the C face, (000-1), of 4H-SiC under SiO₂", "stack": "SiO₂ on the polar faces of 4H-SiC", "series": ["an impurity on one Si site of amorphous SiO₂ (at atom Si206) in a stack of SiO₂ on the polar faces of 4H-SiC, by its element"], "model": "The clean cell has 282 atoms and is 11.1 × 11.1 Å in the plane. It repeats 15 Å of 4H-SiC and 11 Å of amorphous SiO₂, with no vacuum. In the plane the 4H-SiC has r²SCAN's lattice constant (a = 3.078 Å). The film is one small, fully bonded network of about 2.2 g/cm³, which stands in for the glass. Interface 1 has 11 Si–O bonds to the film, with one C adatom on three Si. Interface 2 has eight C–Si and three C–O bonds to the film. The cell is one of 48 networks that were annealed by switching bonds under a model of springs, with eight H atoms on chosen sorts of site. The learned potential PET-MAD relaxed the lowest, and r²SCAN chose among eight for a low energy, a clean gap, a small field in the channel and a usual density. The cell was aged until 47 anneals and pushes with PET-MAD proposed nothing that r²SCAN put 0.01 eV lower. r²SCAN then relaxed its atoms and its period. A real interface has many local structures, and this is only one.", "method": "Plane-wave PAW DFT in our DFT code, with waves that fade out about a cutoff of 510 eV and end at 561, the one k-point (¼, ¼, ¼) and 0.01 eV of Gaussian smearing. The meta-GGA r²SCAN and the screened hybrid HSE06 each relaxed all the atoms, at a fixed lattice. The learned potential PET-MAD, which knows no charge, relaxed 92 starts near this site and proposed 14 forms. Rough neutral single points, and then the relaxed states' orbitals, suggested which charges could be stable with the Fermi level between about -1.6 and 4.7 eV on HSE06's scale below. No charge past ±4 was tried, nor past ±2 in a cell that differs from the clean one only by an O atom or an added H. r²SCAN relaxed the likeliest forms, and some that were built by rule, with the charge +1, 0 or −1. In each charge that it held, it also relaxed any new form among the lowest two that another learned potential found from those forms and 32 or more distortions. That search had two rounds, whose starts and forms are counted together, repeats included. The second had more and other distortions, and handed up to twice as many forms to r²SCAN. HSE06 relaxed the lowest of them and further starts, with the charge +1, 0 or −1. Each charge's lowest state was then solved again, in every functional, with a free spin and a search for lower electronic states. A charge counts only if it stays at the defect. Its periodic images are removed by this study's own solution of Komsa and Pasquarello's model, with a Gaussian charge and a fitted dipole between layers of calculated permittivity, lined up at the far atoms. As a check, HSE06 relaxed each state again in a cell of twice the area, without that search. A layer's band edges are calculated apart, in the same functional on a k-mesh, and lined up by the potential at its inner atoms. They are the bulk material's, and lack a thin layer's confinement, though a monolayer's are those of the lone sheet. A crystal's have r²SCAN's shift from spin–orbit coupling, which nothing else has, and a glass's lie in the tails of its bands. No energy has vibrations or temperature.", "known_errors": "Against 10 measured levels of dangling bonds at Si and SiC under SiO₂, HSE06 was 0.58 eV off on average (28% of the gap). That failed our check, as it did no better between like cases than predicting no change. On Si its +1/0 levels were on average 0.31 eV too low (28%), and its 0/−1 levels 0.13 eV too high (12%). On SiC those of a C adatom over a second-layer C, which may not be the measured centre, were 2.01 eV too high (62%). On the hollow site, which was tried afterwards, its +1/0 level was 0.43 eV too low (13%), and its 0/−1 level 0.92 eV too high (28%). Against 46 measured levels of main-group defects in bulk crystals, placed in the middle of such stacks' channels, HSE06 gave a value for 43, and was 0.13 eV off on average (7% of the gap). That missed our marks, but beat predicting no change between like cases. Against 24 measured levels of transition metals placed likewise, HSE06 was 0.18 eV off on average (13% of the gap). That passed our check. Against 9 measured levels in insulators, which are less surely assigned, HSE06 gave a value for 7, and was 0.54 eV off on average (8% of the insulator's calculated gap), mostly too low. That missed our marks, but beat predicting no change between like cases. Against 36 measured valence offsets at insulators, HSE06 was 0.73 eV off on average (36% of their size), mostly too low. That missed our marks, but beat predicting no change between like cases. HSE06's isotropic hyperfine couplings were a median of 22% from 9 measured ones. That missed our marks, but beat predicting no change between like cases. This stack's HSE06 barrier for holes from 4H-SiC into amorphous SiO₂, at its (0001) face, is 0.64 eV (23%) under the median of 4 laboratories' measurements, which span 1.1 eV. This stack's HSE06 barrier for electrons from the valence edge of 4H-SiC into amorphous SiO₂, at its (0001) face, is 0.72 eV (12%) under one laboratory's measurement. A 4×4 k-mesh moved r²SCAN's formation energies of seven defects by up to 0.03 eV (about 1%) in a stack on Si that is 12 Å wide, and a Si vacancy's by 0.18 eV (about 5%) in one of 11 Å. The search for forms had one round unless the method says two, and it can miss a lower one, above all in a glass. After one round, a harder search put some charge over 0.1 eV lower in r²SCAN in 18 of 70 random defects, by 0.55 eV on average (19% of those formation energies) and up to 1.3. After two, a third round did so in 8 of 50 others, by 0.47 eV on average (23% of those formation energies) and up to 1.0. A state with fewer than two unpaired electrons had our DFT code's light search for lower electronic states, and its standard one lowered none of 180 such states. In 139 defects, VASP's r²SCAN levels on the same structures differed by 0.02 eV on average (0.8% of the first layer's HSE06 gap).", "notes": ["In HSE06 these atoms have left their sites in the clean stack, by up to 1.7 Å: in charge +1, 0 and −1, Sb283. The energies and levels of such a charge include that rearrangement.", "The defect may have further levels in its own layer's wider gap, since a charge whose orbital lies in the bands of 4H-SiC can't be kept on it here."], "conventions": "Edges, levels and orbitals count from each functional's own valence edge of 4H-SiC, where that layer comes nearest to the defect. A formation energy has the Fermi level there, and exchanges atoms with rhombohedral Sb and Si. A solid element has its r²SCAN structure, a dense k-mesh, and no spin unless it's Cr, Mn, Fe, Co or Ni. Atoms keep their numbers in the clean stack. The near atoms' places count from the defect's centre, with z across the layers. Each is at its periodic image nearest that, so a bond may cross the cell's edge. An IAO charge is an atom's charge in our DFT code's intrinsic atomic orbitals. A distortion includes any shift of whole layers against each other, which so small a cell can exaggerate.", "the_site_in_the_clean_stack_in_HSE06": {"atoms": [{"atom": "Si206", "bonds_angstrom": ["O 1.598", "O 1.605", "O 1.612", "C 1.846"], "bond_angles_degrees": [105.8, 107.1, 109.1, 110.7, 110.8, 113.3], "iao_charge": 1.66}]}, "band_edges_eV": {"HSE06": {"4H-SiC": {"valence": 0.0, "conduction": 3.13}, "amorphous SiO₂": {"valence": -2.25, "conduction": 5.23}}, "HISS": {"4H-SiC": {"valence": 0.0, "conduction": 3.67}, "amorphous SiO₂": {"valence": -2.58, "conduction": 5.97}}, "TASK": {"4H-SiC": {"valence": 0.0, "conduction": 2.96}, "amorphous SiO₂": {"valence": -2.02, "conduction": 6.48}}, "r²SCAN": {"4H-SiC": {"valence": 0.0, "conduction": 2.6}, "amorphous SiO₂": {"valence": -1.82, "conduction": 4.54}}, "G₀W₀ from HSE06, in the bulk crystal, on HSE06's scale, with no like correction to the defect's levels": {"known_error": "G₀W₀'s edges aren't shown to be better than the hybrids'. It has no vertex terms or vibrations, its gap of Si is 1.41 eV, or 26% over the 1.12 measured at room temperature, and a start from r²SCAN made seven crystals' gaps 6 to 15% narrower.", "4H-SiC": {"valence": -0.68, "conduction": 3.01}}}, "lowest held charges as the Fermi level rises through the gap of 4H-SiC": {"HSE06": ["+1", "0", "−1"], "HISS": ["+1", "0", "−1"], "TASK": ["0", "−1"], "r²SCAN": ["+1", "0", "−1"]}, "charge_transition_levels": [{"charges": "+1/0", "eV": {"HSE06": 0.71, "HISS": 0.85, "TASK": -0.12, "r²SCAN": 0.1}, "against 4H-SiC": {"in the gap": ["HSE06", "HISS", "r²SCAN"], "under the valence edge": ["TASK"]}, "in_HSE06": {"both_charges_can_be_the_lowest": true, "mass_weighted_distortion_angstrom_root_u": 6.2, "note": "The two charges differ in their bonds, so the distortion and any relaxation energy include that rebonding, which may have a barrier.", "from the edges of 4H-SiC, eV": {"over_valence": 0.71, "under_conduction": 2.42}, "from the edges of amorphous SiO₂, eV": {"over_valence": 2.96, "under_conduction": 4.51}, "at the fixed atoms of charge +1": {"vertical_level_eV": 3.2, "relaxation_energy_eV": 2.49}, "at the fixed atoms of charge 0": {"vertical_level_eV": 0.03}, "eV in a cell of twice the area": 0.6}}, {"charges": "0/−1", "eV": {"HSE06": 2.27, "HISS": 2.69, "TASK": 1.88, "r²SCAN": 1.9}, "against 4H-SiC": {"in the gap": ["HSE06", "HISS", "TASK", "r²SCAN"]}, "in_HSE06": {"both_charges_can_be_the_lowest": true, "mass_weighted_distortion_angstrom_root_u": 1.7, "from the edges of 4H-SiC, eV": {"over_valence": 2.27, "under_conduction": 0.86}, "from the edges of amorphous SiO₂, eV": {"over_valence": 4.52, "under_conduction": 2.95}, "at the fixed atoms of charge 0": {"vertical_level_eV": 2.85, "relaxation_energy_eV": 0.58}, "at the fixed atoms of charge −1": {"vertical_level_eV": 1.67, "relaxation_energy_eV": 0.6}, "eV in a cell of twice the area": 2.32}}], "U = E(q+1) + E(q−1) − 2E(q), in eV, by q": {"0": {"HSE06": 1.56, "HISS": 1.84, "TASK": 2.0, "r²SCAN": 1.8}}, "charge_states": [{"charge": "+1", "formation_energy_eV": {"HSE06": 4.85, "HISS": 4.84, "r²SCAN": 5.18}, "in_HSE06": {"net_spin_moment_mu_B": 0, "atoms": [{"atom": "Sb283", "bonds_angstrom": {"O251": 1.871, "O266": 1.916, "O237": 2.122}, "bond_angles_degrees": [81.0, 86.6, 95.9], "iao_charge": 1.6}], "new_bonds_angstrom": {"C11–O237": 1.57, "O237–Sb283": 2.12, "O251–Sb283": 1.87, "O266–Sb283": 1.92}, "largest_move_of_a_host_atom_angstrom": {"within 5 Å": 1.07, "beyond": 0.45}, "localised_orbitals": [{"eV": 2.73, "spin": "both", "filling": 0.0, "share_on_the_near_atoms": 0.87, "largest_shares": {"Sb283": 0.46, "O237": 0.1, "C11": 0.09}}], "included_correction_for_periodic_images_eV": 0.15, "near_atoms_angstrom": {"Sb283": [0.11, -0.02, 0.15], "O251": [-1.62, 0.0, 0.87], "O266": [0.69, 1.6, 0.97], "O237": [0.51, -0.96, 2.01], "O243": [-1.7, -2.33, -1.25], "O273": [-0.28, -3.1, 0.74], "O252": [2.97, -0.74, -1.06], "Si209": [0.87, -2.66, 1.78], "Si213": [2.2, 2.0, 1.46], "O239": [1.01, -0.77, -3.13], "Si198": [-3.04, 0.27, 1.55], "C11": [0.13, -0.43, 3.43], "O263": [3.23, 1.25, 0.48], "H187": [-0.88, 2.7, 2.34], "Si197": [2.57, -0.66, -2.64], "O246": [-3.38, 1.76, 1.02], "O265": [-3.37, -0.44, -2.02]}}, "change of HSE06's formation energy in a cell of twice the area, eV": 0.1, "higher_forms_without_the_electronic_search": {"r²SCAN": [{"eV_higher": 0.03, "net_spin_moment_mu_B": 0, "new_bonds_angstrom": {"O237–Sb283": 1.97, "O251–Sb283": 1.92, "O266–Sb283": 1.94}}, {"eV_higher": 0.51, "net_spin_moment_mu_B": 0, "new_bonds_angstrom": {"C11–Sb283": 2.04, "O237–Sb283": 1.85, "O251–Sb283": 1.85, "O266–Sb283": 1.87}}]}}, {"charge": "0", "formation_energy_eV": {"HSE06": 5.56, "HISS": 5.69, "r²SCAN": 5.28}, "in_HSE06": {"net_spin_moment_mu_B": 1, "atoms": [{"atom": "Sb283", "bonds_angstrom": {"O251": 1.913, "O237": 1.933, "O266": 1.933}, "bond_angles_degrees": [87.0, 89.1, 92.9], "iao_charge": 1.56}, {"atom": "C11", "bonds_angstrom": {"Si16": 1.821, "Si21": 1.83, "Si27": 1.833}, "bond_angles_degrees": [115.1, 116.3, 116.4], "iao_charge": -0.83, "iao_charge_in_the_clean_stack": -1.13}], "new_bonds_angstrom": {"O237–Sb283": 1.93, "O251–Sb283": 1.91, "O266–Sb283": 1.93}, "largest_move_of_a_host_atom_angstrom": {"within 5 Å": 0.32, "beyond": 0.1}, "hirshfeld_spins": {"C11": 0.59}, "hyperfine_couplings_MHz": [{"atom": "C11", "isotope": "C-13", "isotropic": 110.5, "principal_values": [43.6, 43.7, 244.2]}, {"atom": "Sb283", "isotope": "Sb-121", "isotropic": 39.3, "principal_values": [37.5, 38.9, 41.5]}, {"atom": "Si16", "isotope": "Si-29", "isotropic": 34.1, "principal_values": [32.5, 33.5, 36.2]}, {"atom": "Si27", "isotope": "Si-29", "isotropic": 33.6, "principal_values": [32.7, 32.8, 35.4]}], "localised_orbitals": [{"eV": 2.89, "spin": "down", "filling": 0.0, "share_on_the_near_atoms": 0.61, "largest_shares": {"C11": 0.53}}], "included_correction_for_periodic_images_eV": -0.01, "near_atoms_angstrom": {"Sb283": [0.0, 0.0, 0.0], "O251": [-1.52, -0.19, 1.14], "O237": [0.95, -1.15, 1.24], "O266": [0.66, 1.54, 0.97], "O243": [-1.7, -2.41, -1.23], "Si213": [2.15, 1.92, 1.47], "O252": [2.98, -0.74, -1.08], "Si209": [0.96, -2.73, 1.54], "Si198": [-2.97, 0.23, 1.64], "O239": [1.04, -0.8, -3.17], "O273": [-0.3, -3.37, 0.74], "O263": [3.24, 1.21, 0.53], "H187": [-0.92, 2.66, 2.39], "C11": [0.01, -0.27, 3.71], "Si197": [2.59, -0.67, -2.65], "O246": [-3.27, 1.72, 1.06], "O265": [-3.34, -0.46, -1.98], "Si16": [-1.28, 0.96, 4.09], "Si27": [1.74, 0.24, 4.08], "Si21": [-0.42, -2.0, 4.1]}}, "change of HSE06's formation energy in a cell of twice the area, eV": -0.01, "higher_forms_without_the_electronic_search": {"r²SCAN": [{"eV_higher": 1.42, "net_spin_moment_mu_B": 1, "new_bonds_angstrom": {"C11–O237": 1.51, "O251–Sb283": 1.95, "O266–Sb283": 1.97}}, {"eV_higher": 2.03, "net_spin_moment_mu_B": 1, "new_bonds_angstrom": {"C11–Sb283": 2.17, "O237–Sb283": 1.9, "O251–Sb283": 1.93, "O266–Sb283": 1.95}}]}}, {"charge": "−1", "formation_energy_eV": {"HSE06": 7.83, "HISS": 8.38, "r²SCAN": 7.18}, "in_HSE06": {"net_spin_moment_mu_B": 0, "atoms": [{"atom": "Sb283", "bonds_angstrom": {"O251": 1.904, "O237": 1.918, "O266": 1.933}, "bond_angles_degrees": [91.8, 92.5, 96.2], "iao_charge": 1.54}], "new_bonds_angstrom": {"O237–Sb283": 1.92, "O251–Sb283": 1.9, "O266–Sb283": 1.93}, "largest_move_of_a_host_atom_angstrom": {"within 5 Å": 0.36, "beyond": 0.11}, "localised_orbitals": [{"eV": 1.95, "spin": "both", "filling": 1.0, "share_on_the_near_atoms": 0.61, "largest_shares": {"C11": 0.54}}], "included_correction_for_periodic_images_eV": -0.03, "near_atoms_angstrom": {"Sb283": [-0.01, 0.06, -0.04], "O237": [0.99, -1.19, 1.02], "O251": [-1.57, -0.22, 1.0], "O266": [0.65, 1.57, 0.96], "O243": [-1.7, -2.43, -1.24], "Si213": [2.14, 1.92, 1.49], "Si209": [0.95, -2.71, 1.53], "O252": [3.02, -0.75, -1.09], "Si198": [-2.96, 0.22, 1.63], "O239": [1.05, -0.8, -3.17], "O263": [3.22, 1.2, 0.53], "O273": [-0.32, -3.4, 0.77], "C11": [0.01, -0.26, 3.6], "H187": [-0.91, 2.65, 2.4], "Si197": [2.6, -0.68, -2.65], "O246": [-3.28, 1.72, 1.06], "O265": [-3.35, -0.47, -1.98]}}, "change of HSE06's formation energy in a cell of twice the area, eV": 0.05, "higher_forms_without_the_electronic_search": {"r²SCAN": [{"eV_higher": 1.43, "net_spin_moment_mu_B": 0, "new_bonds_angstrom": {"C11–Sb283": 2.32, "O237–Sb283": 1.94, "O251–Sb283": 2.0, "O266–Sb283": 2.03}}]}}], "to_add_to_HSE06's_formation_energies_eV": {"with Si from amorphous SiO₂ that is in equilibrium with the element O": -8.58}, "agreement_of_the_functionals": {"formation_energies_of_one_sign": "3 of 3"}, "run_times": ["r²SCAN relaxation in our DFT code (282 atoms): 48 s on 16 vCPUs (AMD EPYC).", "search of the defect's forms with the learned potential PET-MAD, 2 runs (282 atoms): 600 to 836 s each on 16 vCPUs (AMD EPYC).", "r²SCAN single point with a search for lower states in our DFT code (282 atoms): 100 s on 16 vCPUs (AMD EPYC).", "r²SCAN rough single points on the proposed forms in our DFT code, 4 runs (282 atoms): 76 to 115 s each on 16 vCPUs (AMD EPYC 9755).", "r²SCAN relaxation in our DFT code, 15 runs (282 atoms): 11 to 23 s each on one H100.", "relaxations with a learned potential, and not DFT, 6 runs (282 atoms): 7 to 17 s each on one shared H100.", "r²SCAN single point with a search for lower states in our DFT code, 3 runs (282 atoms): 12 to 16 s each on one H100.", "HSE06 relaxation in our DFT code (282 atoms): 221 s on 16 vCPUs (AMD EPYC).", "HSE06 single point with a search for lower states in our DFT code (282 atoms): 29 s on one H200.", "HSE06 relaxation in our DFT code, 7 runs (282 to 564 atoms): 18 to 58 s each on one H100.", "HSE06 single point with a search for lower states in our DFT code, 7 runs (282 atoms): 32 to 45 s each on one H100.", "HISS single point with a search for lower states in our DFT code, 3 runs (282 atoms): 47 to 51 s each on one H100.", "HISS single point with a search for lower states in our DFT code (282 atoms): 53 s on one H200.", "TASK single point with a search for lower states in our DFT code, 3 runs (282 atoms): 14 to 19 s each on one H100.", "TASK single point with a search for lower states in our DFT code (282 atoms): 84 s on 16 vCPUs (AMD EPYC).", "HSE06 relaxation in our DFT code (564 atoms): 32 s on one H200."]}